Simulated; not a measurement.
{"formula": "Ag2HgGeSe2S2", "space_group": "C2", "property": "band gap", "method": {"name": "HSE06, without phonons or spin–orbit coupling, but for the values that name the coupling", "program": "dft", "known_error": "In our tests on 80 compounds of Cu or Ag, HSE06 missed the measured gap by 0.35 eV on average, and was usually too narrow."}, "notes": ["The change that spin–orbit coupling makes to the gap is from HSE06 made self-consistent with it."], "caution": "The crystal's structure or ground state is in some doubt; see the notes after the results.", "structure": {"cell": {"a": 12.978, "b": 5.687, "c": 5.764, "beta": 115.45}, "sites": [["Ag", "4c", 0.2427, 0, 0.2915], ["Hg", "2a", 0, 0.3998, 0], ["Ge", "2b", 0, 0.9313, 0.5], ["Se", "4c", 0.1313, 0.1796, 0.829], ["S", "4c", 0.1072, 0.7241, 0.3598]], "relaxed_in": "r²SCAN+rVV10", "starting_structure": "a calculated one from the Open Quantum Materials Database"}, "values": {"band_gap_eV": 1.08, "gap_type": "direct", "valence_top_at": "Γ", "conduction_bottom_at": "Γ", "least_direct_gap_eV": 1.08, "band_gap_with_spin_orbit_eV": 1.04, "least_direct_gap_with_spin_orbit_eV": 1.04}, "ground_state": {"method": "r²SCAN+rVV10", "program": "dft", "energy_above_hull_meV_per_atom": 21, "band_gap_eV": 0.51, "band_gap_with_spin_orbit_eV": 0.5, "magnetic_order": "none"}, "notes_on_the_results": {"notes": ["The remaining notes are on the crystal's structure and ground state.", "The crystal's relaxation moved far from the starting structure."]}, "run_times": {"this_property": ["HSE06 single point with band energies (8 atoms, 75 k-points, bands at 1 k-point): 27 s on 16 vCPUs (AMD EPYC).", "HSE06 single point (8 atoms, 16 k-points): 11 s on 16 vCPUs (Intel Xeon).", "HSE06+SOC single point (8 atoms, 16 k-points): 30 s on 16 vCPUs (AMD EPYC).", "Together these used 18 vCPU-minutes."]}}